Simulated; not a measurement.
{"formula": "Y2Si2O7", "space_group": "C2/m", "property": "point defect", "of": {"defect": "interstitial Si"}, "method": {"name": "r²SCAN supercell at one k-point, searched from several starting structures in PBEsol, corrected for its size, and set against HSE06's band edges", "program": "VASP 6.6.1, with our DFT code for the band edges and the permittivity, and pydefect 0.10.1 for the correction", "known_error": "This sort of defect wasn't checked systematically, but donors' levels deeper than 0.1 eV were 0.4 eV from measured ones on average, and anion vacancies' 0.6 eV; formation energies were 0.5 eV off for Schottky and Frenkel pairs, nearly all in halides, and a like calculation of neutral oxygen vacancies was 0.8 eV off."}, "notes": ["Charges from +4 to −4 were calculated, in a supercell of 66 atoms whose images lie 9.5 Å apart. There, at one mean-value k-point, away from Γ, VASP relaxed 30 defect structures with PBEsol, and then, with r²SCAN, the best at each charge that the defect held. A relaxation stops, often at its first step in the second functional, once it is predicted to gain under 4 meV more in the first or 8 meV in the second, and that gain is counted. One that runs out of steps may have up to 50 meV left. The size correction (after Kumagai and Oba) uses a static permittivity of 8.1 to 9.4 by axis.", "Each charge's spin was chosen in PBEsol, at a k-point that splits degenerate levels, so a higher one may be the true one. Only its likeliest places were calculated, so a lower one may have been missed. Only the nearest neighbours are listed, so longer bonds may be left out.", "The remaining notes are on the crystal's structure and ground state.", "The gap in r²SCAN is typically 20 to 30% too narrow, by our tests."], "caution": "Some of these results are doubtful; see the notes after them.", "structure": {"cell": {"a": 6.884, "b": 8.992, "c": 4.732, "beta": 101.8}, "sites": [["Y", "4g", 0, 0.3065, 0], ["Si", "4i", 0.2179, 0, 0.4128], ["O", "2c", 0, 0, 0.5], ["O", "4i", 0.3798, 0, 0.7144], ["O", "8j", 0.2357, 0.1489, 0.2224]], "relaxed_in": "r²SCAN", "starting_structure": "a measured one from the Crystallography Open Database"}, "values": {"stable_charges": null, "transition_levels": null, "formation_energy_with_fermi_level_at_valence_band_top_eV": null, "formation_energy_with_fermi_level_in_mid_gap_eV": null}, "ground_state": {"method": "r²SCAN", "program": "our DFT code", "energy_above_hull_meV_per_atom": 0, "magnetic_order": "none"}, "notes_on_the_results": {"notes": ["The band edges are HSE06's, by our DFT code, 6.6 eV apart. Aligned by the mean electrostatic potential, HSE06's valence-band top lies 0.82 eV below r²SCAN's, and its conduction-band bottom 0.33 eV above r²SCAN's, whose gap is 5.44 eV with the supercell's settings. Unless it is said below, a deep level stays put while those edges move, so its depth changes by that edge's shift.", "The defect's levels aren't settled, since at a charge of −4 the whole cell rearranged. Started from the same rearrangement, the perfect supercell gains nothing that matters in PBEsol, so the rearrangement is the defect's own, and reaches too far for this cell.", "The study goes on without counting those runs of the defect, so none of the numbers below is settled. That leaves no calculated state at a charge of −4, though one there may be stable. It may lie far lower, so any formation energy below may be far too high, and any charge beyond those that were calculated is a guess. As the Fermi level rises through the gap, the defect's charge goes from +4 to +2, then +1, then 0, then −1, then −2, then −3. (+4/+2) lies 2.71 eV above the valence-band top and 3.89 eV below the conduction-band bottom. It takes more than one electron at once (negative U), and there the charge +3 lies 0.66 eV higher. (+2/+1) lies 3.92 eV above the valence-band top and 2.67 eV below the conduction-band bottom. (+1/0) lies 4.48 eV above the valence-band top and 2.11 eV below the conduction-band bottom. (0/−1) lies 5.35 eV above the valence-band top and 1.25 eV below the conduction-band bottom. (−1/−2) lies 5.45 eV above the valence-band top and 1.15 eV below the conduction-band bottom. (−2/−3) lies 5.83 eV above the valence-band top and 0.76 eV below the conduction-band bottom.", "At a charge of +2, it has 3 O at 1.63 to 1.81 Å, and one Si atom has moved 1.0 Å away from it. At a charge of +1, with one unpaired electron and 78% of the atoms' spin on one Si and two Y, it has 2 O at 1.76 to 1.80 Å, and one Y atom has moved 1.1 Å away from it. At a charge of +4, it has 5 O at 1.70 to 1.84 Å, and 2 O atoms have moved 1.1 to 1.2 Å off their sites. At a charge of 0, it has 2 O at 1.86 to 1.92 Å, and one Y atom has moved 0.9 Å away from it. At a charge of −1, with one unpaired electron and 43% of the atoms' spin on one Si, it has 1 O at 1.69 Å, and one O atom has moved 1.2 Å away from it.", "Formation energy, not settled: 3.11 eV with the Fermi level in mid-gap (−8.90 eV at the valence-band top and 1.77 eV at the conduction-band bottom), under the conditions of growth that favour the defect most, with a chemical potential, counted from the element at 0 K, of 0.00 eV for Si, in equilibrium with elemental Si. Under the conditions that favour it least, it costs 7.11 eV more. Where the energy is below zero, the defect would form until it had moved the Fermi level.", "At a charge of +1 the defect can capture a hole from the valence-band top, which frees 3.92 eV. Its luminescence isn't settled, since its levels aren't, so these numbers are only for information. The atoms then rearrange, by 23.7 amu^½ Å in mass-weighted distance, and give 1.91 eV to phonons, so the emission peaks at 2.01 eV. Of that relaxation, 0.35 eV is the correction for the cell's size, mostly for the ions' polarisation beyond it. The motion and its forces are only those within the cell. An atom moves by 1.5 Å or more, so that distance is too long if a like site lies nearer. By the forces that set off that motion, the phonons' mean energy is 46 meV, and so the Huang–Rhys factor is 42. That makes the band 0.69 eV wide at half its height in the cold, and 0.83 eV at 300 K. The two states' parabolas cross 0.53 eV up, which is the classical barrier to capture without light. Any error in HSE06's gap passes into these energies.", "These further numbers aren't settled. A state at a charge of −4 isn't counted, since the whole cell rearranged. If it is counted, then by r²SCAN's own states, at +4, +3, +2, +1, 0, −1, −2, −3 and −4, (−3/−4) lies 0.19 eV below the conduction-band bottom."]}, "run_times": {"this_property": ["Our DFT code, r²SCAN single point (11 atoms, 75 k-points): 4 s on 4 vCPUs (AMD EPYC).", "Our DFT code, HSE06 single point with band energies (11 atoms, 36 k-points, bands at 2 k-points): 18 s on 16 vCPUs (AMD EPYC).", "Our DFT code, r²SCAN single point with band energies (11 atoms, 150 k-points, bands at 4 k-points): 4 s on 4 vCPUs (AMD EPYC).", "Our DFT code, r²SCAN DFPT Γ-point phonons, permittivity and Born charges with their ground state (11 atoms, 75 k-points, 75-point k-mesh for the density and further k-points of its own for the field's response): 20 s on 16 vCPUs (AMD EPYC).", "pydefect, finite-size charge corrections, 35 runs: 2 to 3 s each on 4 vCPUs, summing to 87 s.", "Its runs, timed or not, include those on the perfect crystal, and any on an element, but not those behind its hull of competing phases."]}}